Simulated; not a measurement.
{"formula": "K4Au2SbP", "space_group": "Amm2", "property": "Bader charges", "method": {"name": "r²SCAN+rVV10, with Bader's analysis of the density", "program": "our DFT code", "known_error": "In our tests on over 100 crystals, our DFT code's and VASP's mean charges of an element differed by 0.01 e in the median, and by about 0.3 e at most, in perchlorates, where our DFT code's match a calculation with all the electrons."}, "notes": ["A Bader charge is not an oxidation state: in a salt it's usually smaller, and in an alloy it also counts how the atoms share the space.", "Our own script averages the atoms' charges, and gives any maximum of the density on a bond between two like atoms of a non-metal or metalloid to those atoms.", "The values leave out spin–orbit coupling.", "The remaining notes are on the crystal's structure and ground state.", "Without spin–orbit coupling, a narrow gap in r²SCAN+rVV10 of a compound of Sb, Te, Hg or Tl can be too wide as well as too narrow."], "structure": {"cell": {"a": 6.347, "b": 10.052, "c": 7.595}, "sites": [["K", "4d", 0, 0.1654, 0], ["K", "4e", 0.5, 0.1764, 0.3121], ["Au", "4c", 0.2657, 0, 0.6799], ["Sb", "2a", 0, 0, 0.4089], ["P", "2b", 0.5, 0, 0.9266]], "relaxed_in": "r²SCAN+rVV10", "starting_structure": "a calculated one from the Open Quantum Materials Database"}, "values": {"mean_charges_e": {"K": 0.76, "Au": -0.61, "Sb": -0.85, "P": -0.95}, "mean_basin_volumes_Å3": {"K": 23.0, "Au": 34.1, "Sb": 46.0, "P": 36.4}}, "ground_state": {"method": "r²SCAN+rVV10", "program": "our DFT code", "energy_above_hull_meV_per_atom": 7, "magnetic_order": "none"}, "run_times": {"this_property": ["Our DFT code, r²SCAN+rVV10 single point with Bader charges (8 atoms, 150 k-points): 33 s on 4 vCPUs (Intel Xeon)."]}}